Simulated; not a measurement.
{"formula": "La8Ag2Al", "space_group": "C2/m", "property": "plasma frequency and Fermi velocity", "method": {"name": "r²SCAN", "program": "The DFT code and BoltzTraP2 26.3.1", "known_error": "In our tests on 28 metals, its plasma frequencies missed the measured ones by 13% in the median and were mostly too high, most of all in the magnets Fe and FeSn, at 1.7 and 2.6 times the measured."}, "notes": ["BoltzTraP2 interpolated the bands from 4016 irreducible k-points. The sums over the Fermi surface are at 300 K, without spin–orbit coupling. The plasma frequency is Drude's, unscreened. All electrons are taken to have one mean free path λ, which isn't calculated. Correlations that make electrons heavier are left out."], "values": {"plasma_frequency_eV": 2.44, "rms_fermi_velocity_1e5_m_per_s": 2.95, "resistivity_times_mean_free_path_1e-16_ohm_m2": 25.7, "lowest_plasma_frequency_eV": 2.22, "highest_plasma_frequency_eV": 2.59, "resistivity_times_mean_free_path_along_best_axis_1e-16_ohm_m2": 22.0, "resistivity_times_mean_free_path_along_worst_axis_1e-16_ohm_m2": 30.9}, "structure": {"cell": {"a": 18.948, "b": 5.272, "c": 7.566, "beta": 111.38}, "sites": [["La", "4i", 0.0857, 0, 0.4632], ["La", "4i", 0.1712, 0, 0.9875], ["La", "4i", 0.3094, 0, 0.6821], ["La", "4i", 0.4779, 0, 0.2285], ["Ag", "4i", 0.3251, 0, 0.2931], ["Al", "2a", 0, 0, 0]], "relaxed_in": "r²SCAN", "starting_structure": "a calculated one from the Alexandria database"}, "ground_state": {"method": "r²SCAN", "program": "dft", "energy_above_hull_meV_per_atom": 24, "magnetic_order": "none"}, "notes_on_the_results": {"notes": ["The plasma frequency is 2.59 eV along b, 2.50 normal to the bc plane and 2.22 along c, with a root mean square of 2.44. On their own k-mesh, these sums have 0.84 states per eV and atom at the Fermi level.", "The resistivity times λ is 22.0 × 10⁻¹⁶ Ω m² along b, 25.8 at 2° from the normal to the bc plane and 30.9 at 2° from c, with a harmonic mean of 25.7."]}, "run_times": {"this_property": ["r²SCAN single point with band energies, 11 runs (11 atoms, 144 k-points): from 18 s (bands at 70 k-points) to 78 s (bands at 1,339 k-points) on 16 vCPUs (AMD EPYC), summing to 8.3 min.", "BoltzTraP2, band interpolation and Boltzmann transport, 4 runs (11 atoms, 9 bands): from 2 s (70 irreducible k-points) to 8 s (1,234 irreducible k-points) on 4 vCPUs (AMD EPYC), summing to 15 s.", "BoltzTraP2, band interpolation and Boltzmann transport (11 atoms, 9 bands, 4,016 irreducible k-points): 41 s on 32 vCPUs (AMD EPYC).", "Together these used 2.6 vCPU-hours."]}}